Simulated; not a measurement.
{"formula": "PtSi", "space_group": "Cmcm", "property": "Bader charges", "method": {"name": "r²SCAN, with Bader's analysis of the density", "program": "our DFT code", "known_error": "In our tests on over 100 crystals, our DFT code's and VASP's mean charges of an element differed by 0.01 e in the median, and by about 0.3 e at most, in perchlorates, where our DFT code's match a calculation with all the electrons."}, "notes": ["A Bader charge is not an oxidation state: in a salt it's usually smaller, and in an alloy it also counts how the atoms share the space.", "Our own script averages the atoms' charges, and gives any maximum of the density on a bond between two like atoms of a non-metal or metalloid to those atoms.", "Electrons between the atoms, as in an electride, count as an atom's unless the density has a maximum there.", "The values leave out spin–orbit coupling."], "structure": {"cell": {"a": 3.233, "b": 8.591, "c": 4.631}, "sites": [["Pt", "4c", 0, 0.1002, 0.25], ["Si", "4c", 0, 0.8049, 0.25]], "relaxed_in": "r²SCAN", "starting_structure": "a calculated one from the Alexandria database"}, "values": {"mean_charges_e": {"Pt": -1.45, "Si": 1.45}, "mean_basin_volumes_Å3": {"Pt": 22.4, "Si": 9.7}}, "ground_state": {"method": "r²SCAN", "program": "our DFT code", "energy_above_hull_meV_per_atom": 73, "magnetic_order": "none"}, "notes_on_the_results": {"notes": ["The remaining notes are on the crystal's structure and ground state.", "The crystal lies 73 meV per atom above another structure of this formula, a measured one (COD 2106969) in space group Pnma."]}, "run_times": {"this_property": ["Our DFT code, r²SCAN single point with Bader charges (4 atoms, 3,402 k-points): 26 s on 4 vCPUs (AMD EPYC)."]}}